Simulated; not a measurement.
{"formula": "BaZnSnF6", "space_group": "P3", "property": "lattice thermal conductivity", "of": {"temperature_K": 600}, "method": {"name": "the phonons' Boltzmann equation with three-phonon, four-phonon and isotope scattering, and wave-like tunnelling between branches, on forces from r²SCAN", "program": "The DFT code, phono3py 4.13 and FourPhonon 1.3, with our own scripts for the force constants", "known_error": "In our tests near 300 K, some in PBEsol, crystals that were too anharmonic for this method or had imaginary modes came out at 0.3 to 4 times the measured value."}, "notes": ["The crystal is taken as perfectly ordered, and any mixing of its elements on one kind of site, as in a solid solution, would usually lower the conductivity, and greatly if their masses differ widely.", "An element's sites are numbered in the order in which the structure lists them.", "Wavevectors q are in the reciprocal axes of the conventional cell.", "The values leave out spin–orbit coupling.", "The remaining notes are on the crystal's structure and ground state.", "The gap of a halide in r²SCAN is typically 25 to 35% too narrow, by our tests."], "caution": "Some of these results are doubtful; see the notes after them.", "values": {"conductivity_W_per_m_K": null}, "structure": {"cell": {"a": 5.852, "c": 4.541}, "sites": [["Ba", "1a", 0, 0, 0], ["Zn", "1b", "1/3", "2/3", 0.3567], ["Sn", "1c", "2/3", "1/3", 0.4383], ["F", "3d", 0.1032, 0.7852, 0.5371], ["F", "3d", 0.4678, 0.0173, 0.1078]], "relaxed_in": "r²SCAN", "starting_structure": "a calculated one from the Alexandria database"}, "ground_state": {"method": "r²SCAN", "program": "dft", "energy_above_hull_meV_per_atom": 49, "magnetic_order": "none"}, "notes_on_the_results": {"notes": ["The conductivity isn't settled, since in displacements as large as thermal motion's at 600 K the cubic forces are 34.5% of the harmonic ones, and we trust force constants of the lattice at rest only up to 30%. The fitted force constants give no imaginary phonon.", "Its phonons' widths are on average 42.4% of their frequencies, counting none as over 100%, where we trust this perturbation theory only up to 8%. Without four-phonon scattering, whose calculated rates are unsure once they are so high, the mean width would be 23.4%. The solution itself came to 0.77 W/(m K), as a mean over directions. That and the figures below may be far off, and count as no values. In our tests, crystals that were too anharmonic mostly came out at 0.4 to 0.9 times their measured conductivities, but CuI at 4 times. The force constants were fitted to the forces in 158 randomly displaced supercells, with Born charges found by perturbation theory with r²SCAN.", "By direction, the solution came to 0.88 W/(m K) in the plane of a and b, and 0.54 along c.", "The heat capacity is 2.70 MJ/(m³ K). In displacements as large as classical thermal motion's, the cubic forces are 35% of the harmonic ones. The strongest bonds set that figure, which says little of a loosely held atom. Over all the modes, most of which carry little heat, the phonons' widths are on average 42.4% of their frequencies, and would be 23.4% without four-phonon scattering. Four-phonon collisions make 46% of the scattering of those that carry the heat.", "Half of the heat is carried by phonons below 35 cm⁻¹, and nine tenths below 262, in a spectrum that reaches 470. Half is carried by free paths of over 1.4 nm, in modes that hold 0.45% of the heat capacity. Half is carried by phonons that are faster than 1.9 km/s, and half by those that live longer than 0.65 ps. These medians follow whichever modes still carry the heat, so more scattering can raise them.", "By frequency, in steps of 50 cm⁻¹ from zero, the shares of the heat are 63, 13, 7, 3, 3, 4, 2 and 2%, with 3% above 400. By branch, counted from the lowest at each wavevector, the first 6 carry 29, 20, 20, 2, 2 and 2%, and the other 21 together 24%.", "These are the 8 modes with the largest shares of the heat on this mesh of 1,053 wavevectors, each with its number of equivalent wavevectors, its frequency, speed and lifetime, and their joint share: branch 1 at q = (1/9, 0, 0), ×6, 15 cm⁻¹, 2.1 km/s, 9.4 ps, 11.8%; branch 3 at q = (1/9, 0, 0), ×6, 29 cm⁻¹, 3.8 km/s, 1.2 ps, 4.9%; branch 2 at q = (1/9, 0, 0), ×6, 17 cm⁻¹, 2.1 km/s, 3.4 ps, 4.1%; branch 3 at q = (0, 0, 1/13), ×2, 19 cm⁻¹, 3.4 km/s, 4.3 ps, 3.6%; branch 3 at q = (0, 1/9, 1/13), ×6, 35 cm⁻¹, 3.5 km/s, 1.1 ps, 3.1%; branch 1 at q = (0, 0, 1/13), ×2, 12 cm⁻¹, 2.3 km/s, 7.6 ps, 3.0%; branch 1 at q = (1/9, 0, 1/13), ×6, 17 cm⁻¹, 1.9 km/s, 3.4 ps, 2.9%; branch 2 at q = (1/9, 0, 1/13), ×6, 20 cm⁻¹, 2.0 km/s, 2.2 ps, 2.0%. The modes nearest Γ also stand for the longer waves that the mesh misses, so their shares, and those of the lowest frequencies, depend on the mesh. The four-phonon rates are sampled at random, so the lifetime and share of a mode that is scattered mostly that way can be far off.", "It would be 19% higher without four-phonon scattering, the same with one isotope of each element, and the same by relaxation times, which treat every collision as resisting the flow. Tunnelling between modes gives 84% of it, or 0.64 W/(m K), which is left out of the shares of the heat above. Our own correction for the longest sound waves, which phono3py's mesh samples poorly, gives 3% of the conductivity. In grains of 100 nm, whose walls scatter every phonon, it is 0.76 W/(m K), or 99% as much. That includes 0.64 W/(m K) of tunnelling, which was calculated again with the walls' scattering added to the modes' widths. Of the heat in those grains, tunnelling aside, half is carried below 36 cm⁻¹ and nine tenths below 268, and the lowest three branches carry 68%. With tunnelling, the conductivity within such a grain is 0.87 W/(m K) along a, 0.87 along b and 0.54 along c. Tunnelling isn't calculated again for the mean values without four-phonon scattering and with one isotope of each element, but is held at 0.64 W/(m K).", "By the fitted force constants, the lowest optical mode at Γ is 61 cm⁻¹, moving the atoms mostly perpendicular to c, with 64% of its kinetic energy on F (56% on F1) and 35% on Sn; and the lowest mode of the waves that double the cell, at L, is 32 cm⁻¹, with 45% of its kinetic energy on Ba, 24% on F (12% on F1 and 12% on F2), 19% on Zn and 12% on Sn. Under 40 cm⁻¹ the fit can be off by tens of cm⁻¹, and can hide a weak instability. A mode can be low because its atoms are heavy, so these shares needn't show which atom is held most loosely.", "At 600 K its phonons are strongly damped. Heat then also shifts their frequencies, which is left out, and can change the value by a third or more.", "A separate calculation of its harmonic spectrum, by frozen waves, found no imaginary mode at its own wavevectors."]}, "run_times": {"this_property": ["Drawing of randomly displaced supercells: 2 s on 4 vCPUs (AMD EPYC).", "r²SCAN single point, 142 runs: from 8 s (36 atoms, 3 k-points) to 25 s (45 atoms, 9 k-points) on 4 vCPUs (AMD EPYC), summing to 38 min.", "r²SCAN single point, 20 runs (45 atoms, 12 k-points): 7 to 12 s each on 16 vCPUs (AMD EPYC), summing to 3.1 min.", "r²SCAN DFPT permittivity and Born charges with their ground state (9 atoms, 80 k-points, further k-points of its own for the field's response): 9 s on 16 vCPUs (AMD EPYC).", "phono3py and FourPhonon, phonon Boltzmann transport with three-phonon scattering and randomly sampled four-phonon processes, after a fit of force constants to given forces (9 atoms, 1,053 three-phonon q-points): 3.2 min on 16 vCPUs (AMD EPYC).", "Together these used 4.3 vCPU-hours."]}}